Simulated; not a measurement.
{"formula": "Ba6PTe2I3", "space_group": "C2/m", "property": "relaxed structure and formation energy", "method": {"name": "r²SCAN+rVV10", "program": "dft"}, "notes": ["A learned potential took the relaxation's first steps, and DFT finished it. No distortion of lower symmetry was looked for, except any that an order of spins or orbitals brings, so the crystal may be unstable against one.", "The values with spin–orbit coupling rest on a further run, with no atom moved. All the others leave it out.", "The hull is built from a list of measured and predicted phases of these elements, in the same method. Most of those were relaxed by a learned potential and then loosely by DFT, which in a few left the potential's cell as it was.", "The states at the Fermi level are averaged over about 0.1 eV.", "A label such as Ba1 counts that element's sites, in the structure's order.", "Our list of phases has no other structure of this formula, so none was compared."], "values": {"formation_energy_eV_per_atom": -1.83, "energy_above_hull_meV_per_atom": 0, "cohesive_energy_eV_per_atom": 4.02, "band_gap_eV": 0.0, "states_at_fermi_level_per_eV_per_atom": 0.39, "unenhanced_sommerfeld_coefficient_mJ_per_K2_per_mol_of_atoms": 0.91, "density_g_per_cm3": 4.98, "volume_Å3_per_atom": 41.41, "magnetic_order": "none", "formation_energy_with_spin_orbit_eV_per_atom": -1.822, "band_gap_with_spin_orbit_eV": 0.0, "states_at_fermi_level_with_spin_orbit_per_eV_per_atom": 0.39, "dimensions_of_bonding": 3, "is_polar": false, "nearest_neighbours_Å": {"Ba–P": 3.18, "Ba–Te": 3.41, "Ba–I": 3.53}, "neighbours": {"Ba1": "1 P at 3.19 Å, 2 Te at 3.42 Å and 3 I (2 at 3.58 and 1 at 3.73 Å) [BaPTe₂I₃ octahedron, angles 85 to 95°]", "Ba2": "1 P at 3.18 Å, 2 Te at 3.41 and 3.42 Å and 3 I (1 at 3.53, 1 at 3.54 and 1 at 3.67 Å) [BaPTe₂I₃ octahedron, angles 83 to 96°]", "P": "6 Ba (4 at 3.18 and 2 at 3.19 Å)", "Te": "6 Ba (2 at 3.41 and 4 at 3.42 Å)", "I1": "6 Ba (4 at 3.53 and 2 at 3.73 Å)", "I2": "6 Ba (2 at 3.54, 2 at 3.58 and 2 at 3.67 Å)"}, "lowest_mixture_of_other_formulas": [{"formula": "Ba3Te2I", "space_group": "Immm", "share_of_atoms": 0.5, "formation_energy_eV_per_atom": -1.966, "structure_is_from": "Alexandria"}, {"formula": "Ba3PI2", "space_group": "C2/m", "share_of_atoms": 0.5, "formation_energy_eV_per_atom": -1.688, "structure_is_from": "OQMD"}], "energy_above_that_mixture_meV_per_atom": -3}, "structure": {"cell": {"a": 8.472, "b": 14.632, "c": 8.497, "beta": 109.34}, "sites": [["Ba", "4i", 0.2357, 0, 0.7744], ["Ba", "8j", 0.2296, 0.156, 0.2208], ["P", "2a", 0, 0, 0], ["Te", "4g", 0, 0.3343, 0], ["I", "2d", 0, 0.5, 0.5], ["I", "4h", 0, 0.1743, 0.5]], "relaxed_in": "r²SCAN+rVV10", "before_relaxation": {"source": "a calculated one from the Alexandria database", "space_group": "C2/m", "cell": {"a": 8.552, "b": 14.782, "c": 8.673, "beta": 109.14}, "sites": [["Ba", "4i", 0.237, 0, 0.7794], ["Ba", "8j", 0.228, 0.1556, 0.2177], ["P", "2a", 0, 0, 0], ["Te", "4g", 0, 0.334, 0], ["I", "2d", 0, 0.5, 0.5], ["I", "4h", 0, 0.1722, 0.5]]}}, "notes_on_the_results": {"notes": ["Through its 1 P, 2 Te and 3 I, each Ba shares edges with 12 Ba, and corners with 6 Ba (Ba–P/Te/I–Ba 171 to 180°).", "The formation energy is relative to bcc Ba, black P (measured enthalpies usually start from red P or else from white P, which lies higher), trigonal Te and solid I₂.", "No moments survive from a start with parallel spins."], "on_the_method": {"known_error": "On compounds with a large volume per atom in our tests, it missed measured formation enthalpies by 0.06 eV per atom and volumes by 1.7% on average. Its competing phases and elements may have used any of our builds. Put on one zero, their energies agreed within 0.13 meV per atom in nine of ten, but about one magnetic run in fifty ended in another state."}}, "run_times": {"relaxation_and_ground_state": ["The learned potential PET-MAD, first guess at the structure, which DFT may not use (12 atoms): 15 s on 4 vCPUs (Intel Xeon).", "r²SCAN+rVV10 single point (12 atoms, 3×3×3 k-mesh, spin-polarised): 35 s on 4 vCPUs (Intel Xeon).", "r²SCAN+rVV10 single point, 2 runs (12 atoms, 84 k-points, light settings): 7 s and 12 s (spin-polarised) on 16 vCPUs (Intel Xeon).", "r²SCAN+rVV10 relaxation, 2 runs (12 atoms): 20 s (192 k-points, 3 steps) and 21 s (84 k-points, 6 steps) on 16 vCPUs (Intel Xeon).", "r²SCAN+rVV10 single point with band energies (12 atoms, 96 k-points, bands at 150 k-points): 71 s on 16 vCPUs (Intel Xeon).", "r²SCAN+rVV10 single point with density of states (12 atoms, 36 k-points, 288-point k-mesh for the density of states): 20 s on 16 vCPUs (Intel Xeon).", "r²SCAN+rVV10+SOC single point with density of states (12 atoms, 36 k-points, 288-point k-mesh for the density of states): 42 s on 16 vCPUs (AMD EPYC).", "Together these used 55 vCPU-minutes."]}}